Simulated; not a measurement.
{"title": "A matched pair for the selective deposition of Ru: RuCpEt(CO)₂, with BuSH as the inhibitor, on Cu(111) and on SiOCH", "precursor": "RuCpEt(CO)₂ [dicarbonyl(cyclopentadienyl)(ethyl)ruthenium]", "inhibitor": "BuSH [butanethiol]", "co-reactant": "H₂ [hydrogen]", "series": ["Selective deposition: each precursor, after BuSH [butanethiol], on two surfaces. The first is bare Cu(111), and the second is methylated amorphous SiO₂ (a model of SiOCH), with 2.8 Si–CH₃ and 1.4 OH per nm²", "Selective deposition: RuCpEt(CO)₂ [dicarbonyl(cyclopentadienyl)(ethyl)ruthenium], after each inhibitor, on two surfaces. The first is bare Cu(111), and the second is methylated amorphous SiO₂ (a model of SiOCH), with 2.8 Si–CH₃ and 1.4 OH per nm²"], "method": "Plane-wave PAW DFT, on periodic slabs. Learned potentials quenched any glass and proposed the poses and paths, and r²SCAN+rVV10 refined the lowest, so it gives the structures, bond lengths and charges. The other functionals' energies are single points on those structures, with hybrids only where the slab has a gap. A lower pose or path may exist, and only a few sorts of first reaction were searched. On a layer those were up to three sorts at what is left of the surface, and one attack on the inhibitor.", "known_errors": "Such calculations failed our test of whether they predict a measured selectivity. A kinetic rule, which we fixed beforehand, turned their energies into a call of growth on one surface, on the other, or with no selectivity. It was right for 22 of 50 published cases (44%), where always saying “no selectivity” is right for 25. Of the 25 selective cases it got 6 and had 3 backwards, and it called 9 of the other 25 selective. Where all the functionals agreed it was right for 19 of 38. On 24 further cases it got 11, as does that same guess. This tests the slabs, the energies and that rule together, and says nothing of any one energy's accuracy. The simpler comparisons of rates that are given here weren't tested themselves, and neither they nor the methods' agreement should be read as a forecast of whether or where a film grows. Each surface is one small, ideal patch, which is taken to stay as it is. A rate is that of the most reactive site that was found, however scarce, so a face with few such sites can seem as reactive as one with many. Steps, grain boundaries, dirt, later reactions, the precursor's decomposition in the gas and the growth of nuclei are left out, so a ratio of first steps' rates isn't a film's selectivity. This method's transition states missed our check against measurements: r²SCAN+rVV10 put 18 of 19, mostly of small molecules on silicon and metals, lower against the gas than experiments do, and was off by 0.38 eV on average (76% of their mean size, or 3.7 decades in a rate at 250 °C), and rev-vdW-DF2 by 0.30 eV (59%). A second check judged r²SCAN+rVV10's mean errors by pass marks that we fixed beforehand. Its measurements are mostly of small molecules, and its desorptions mostly of weakly bound ones, near 200 K. The 55 free-energy barriers to desorption from metals were 22% off, mostly too high, which passes, but is no better than guessing one value for all (rev-vdW-DF2 was 30% off, mostly too low, and misses). Without Au and Ag r²SCAN+rVV10's error is 32%, which would miss. The 31 on bare oxides and graphite were 18% off, which passes (rev-vdW-DF2 was 29% off, and misses). The 20 prefactors of desorption were 1.5 decades off, mostly too high, which only just passes, but is no better than guessing one value for all. The 16 free-energy barriers to a first reaction on metals were 26% off, mostly too low, which misses (rev-vdW-DF2 was 26% off, mostly too low, and misses). The 14 free-energy barriers to a layer's decomposition on metals were 51% off, mostly too high, which misses, and is no better than guessing one value for all (rev-vdW-DF2 was 50% off, and misses). The worst was four times too high, in a perfect layer that left its fragments no free site, and 3 more layers gave no value. The 10 chances that a precursor reacts at a collision were 4.2 decades off, too high in 8, which misses, and is no better than guessing one value for all (rev-vdW-DF2 was 4.0 decades off, too high in 8, and misses). About half of those references are our estimates from the dose that saturates a face, whereas the calculation is for its best site. The 12 chances that H₂ or CH₄ reacts at a collision with a metal were 1.6 decades off, too high in 12, which passes (rev-vdW-DF2 was 1.0 decades off, too high in 10, and passes). The 43 full layers' densities were 27% off, which misses. On metals the outcome was right for 42 of 43 molecules that react on heating, and 18 of 27 that leave whole, which misses. Another 5 of its slowest cases hadn't ended. No rate was checked for a precursor of Mo, Ru or Hf, on a native oxide, or for any precursor on a layer. The SiOCH slab may not be in its lowest form. ", "definitions": "Energies are electronic ones, in eV, with no zero-point term. A binding energy, a top and a reaction energy count from the surface and the molecule apart, and are negative where they lie lower. A reaction's top is its highest saddle, or what stands in for one, and its products may lie higher still. Its barrier is that top above the whole molecule's bound state, as it's given. No barrier was searched between that state and the gas or a path's start, so the desorption barrier is taken as the binding's size. A reaction's values are those of the site where its path was followed, and its product may lie lower at another. A table of the fastest reaction's rates takes each method's own fastest at each temperature. But on a layer each reaction's way in from the gas was followed too, and gives the top where it's the harder step. A layer's loss counts from the intact layer, with any co-reactant apart. It's that of one of the better-held molecules, so a weaker one may go sooner, and the last ones later. A method that has no value for it is given r²SCAN+rVV10's in the fates. Those and the uptakes are a freshly dosed layer's, before any co-reactant. A star marks what is bound to the surface, and ·H a molecule or ligand that has taken up a hydrogen.", "rates": {"about": "Rates are by transition-state theory, from each named method's energies on r²SCAN+rVV10's structures, with a value for each temperature. The spread is the range of the methods' logarithms. rev-vdW-DF2 and optB88-vdW are close kin, so their agreement shows little. Gases are ideal, with their translation, rigid rotation, symmetry number and spin. Calculated vibrations are r²SCAN+rVV10's harmonic ones, of the whole molecule and of the surface's light atoms that it engages. A small imaginary one counts as real, and any under 50 cm⁻¹ is raised to that. Estimated vibrations come from a rule of ours, which turns a gas's rigid motions into soft vibrations and is fitted to calculated ones, so their prefactors are only typical ones. On 919 calculated states, most of them outside that fit, it misses the free energy's thermal part by 12% on average (about 13-fold in a rate at 280 °C), and by far more with bulky ligands, so it's shifted to match a like calculated state where there is one. For a bulky precursor that is bonded or reacting on an insulator's layer, that shift instead comes from fits of ours to how tightly its structure is held, made on about 4,000 calculated states. With each face left out in turn, they miss those states' thermal part by 5% on average (about threefold in a rate at 250 °C). They're less sure in the most crowded states, and at a top that is no saddle. On a conductor's layer the same fits are used, and are less sure, since they were made on insulators. They're corrected there by half of their mean miss on the clean face, for that precursor or else for others. Every site is taken to cover 0.2 nm², to match the calculated one, to ignore its neighbours and to trap each molecule that strikes it while it's empty. Desorption follows from that by detailed balance. “At once” marks a constant over kT/h, about 10¹³ s⁻¹, where this theory fails and no spread is given. A reaction's rate is how fast an unreacted site is converted for good, if that were its only reaction. A product can fall back until its by-product leaves, or until a further step uses it up, which is assumed to take a second. Only the time that a site spends unreacted is counted, so a rate can exceed that step's. A layer's group that leaves as a molecule counts as lost only once it's in the gas. An H atom that splits off an arriving molecule on a metal is assumed not to return. The rate includes the wait for a molecule, so it can't exceed the collisions, and methods that all reach that limit may still differ on the barrier. Tunnelling, other conformers and a weakly bound molecule's free gliding are left out, so the spread isn't the whole error. These are single steps on an ideal face, and not rates of growth.", "celsius": [150, 250, 350], "pressures_Pa": {"precursor": 10, "inhibitor": 100, "co-reactant": 100}}, "surfaces": {"Cu(111)": {"is": "bare Cu(111)", "work_function_eV": {"r²SCAN+rVV10": 4.93}}, "SiOCH": {"is": "methylated amorphous SiO₂ (a model of SiOCH), with 2.8 Si–CH₃ and 1.4 OH per nm²", "note": "This is one patch of 1.5 nm² of one glass, whose sites differ from each other and from other patches'. It has strained small rings, and hollows about 5 Å deep. Its methyls are all on top, where a real low-k film also has them inside, and often pores.", "slab's_band_edges_from_the_vacuum_eV": {"r²SCAN+rVV10": {"highest_filled": -7.73, "lowest_empty": -1.43}, "HSE06-D3(BJ)": {"highest_filled": -8.57, "lowest_empty": -1.24}}}}, "precursor_on_the_clean_surfaces": {"SiOCH": {"cell": "1.45 nm², 109 atoms before the gas, 1×1 k-points and 540 eV", "doubts": ["Some of these results are doubtful; see the notes after them."], "whole_molecule": {"held_by": "1 hydrogen bond between its O and the face's H", "shortest_distances_Å": {"its O to the face's H": 1.98}, "bader_charge_of_the_bound_molecule_e": 0.0, "binding_energy_eV": {"r²SCAN+rVV10": -0.77, "rev-vdW-DF2": -0.7, "optB88-vdW": -0.99, "HSE06-D3(BJ)": -0.85, "ωB97M-V": -0.78, "spread": "0.29 eV (38%)"}, "vibrations": "calculated", "desorption": {"log10_prefactor_per_second_at_250_C": 18.4, "log10_rate_constant_per_second": {"r²SCAN+rVV10": [10.6, 12.1, 13.1], "rev-vdW-DF2": [11.4, 12.8, "at once"], "optB88-vdW": [8.0, 10.0, 11.3], "HSE06-D3(BJ)": [9.6, 11.3, 12.4], "ωB97M-V": [10.4, 12.0, 13.0], "spread": [3.4, 2.8, null]}}}, "fastest_reaction_by_r²SCAN+rVV10_at_250_C": {"equation": "O–H* + RuCpEt(CO)₂ → O–RuEt(CO)₂* + CpH", "sort": "exchange of its C₅H₅ with the face's O–H", "lengths_at_its_top_Å": {"O–H, parting": 1.29, "H–C, forming": 1.33, "Ru–O, forming": 2.11}, "reaction_energy_with_the_by_product_in_the_gas_eV": {"r²SCAN+rVV10": 1.24, "rev-vdW-DF2": 1.18, "optB88-vdW": 0.94, "HSE06-D3(BJ)": 1.18, "ωB97M-V": 1.43, "spread": "0.49 eV (40%)"}, "desorption_barrier_of_the_by_product_eV": {"r²SCAN+rVV10": 1.05, "rev-vdW-DF2": 0.92, "optB88-vdW": 1.09, "HSE06-D3(BJ)": 1.02, "ωB97M-V": 1.12, "spread": "0.20 eV (19%)"}, "vibrations": "calculated", "log10_prefactor_per_second_at_250_C": 12.8}, "other_reactions": [{"equation": "O–H* + RuCpEt(CO)₂ → O–Ru(C₅H₅)(CO)₂* + C₂H₆", "doubts": ["Some of these results are doubtful; see the notes after them."], "r²SCAN+rVV10": {"reaction_energy_with_the_by_product_in_the_gas_eV": -0.51}, "notes_on_the_results": {"doubts": ["Another proposed path, which might be lower, came to nothing in DFT."]}}, {"equation": "RuCpEt(CO)₂ → Ru(C₅H₅)Et(CO)* + CO", "r²SCAN+rVV10": {"reaction_energy_with_the_by_product_in_the_gas_eV": 1.57}}], "notes_on_the_results": {"doubts": ["D3's coefficients for Ru switch near these structures, by a step of about 0.09 eV for each such atom, so HSE06-D3(BJ)'s values are less sure."]}}}, "inhibitor_on_the_clean_surfaces": {"Cu(111)": {"cell": "0.88 nm², 64 atoms before the gas, 4×4 k-points and 510 eV", "whole_molecule": {"held_by": "1 bond between its S and the face's Cu", "shortest_distances_Å": {"its S to the face's Cu": 2.34}, "bader_charge_of_the_bound_molecule_e": 0.05, "binding_energy_eV": {"r²SCAN+rVV10": -1.14, "rev-vdW-DF2": -0.9, "optB88-vdW": -1.0, "spread": "0.24 eV (21%)"}, "vibrations": "calculated", "desorption": {"log10_prefactor_per_second_at_250_C": 17.3, "log10_rate_constant_per_second": {"r²SCAN+rVV10": [4.6, 7.0, 8.7], "rev-vdW-DF2": [7.4, 9.3, 10.6], "optB88-vdW": [6.3, 8.4, 9.9], "spread": [2.8, 2.3, 1.9]}}}, "fastest_reaction_by_r²SCAN+rVV10_at_250_C": {"equation": "BuSH → SBu* + H*, by S–H scission", "doubts": ["Some of these results are doubtful; see the notes after them."], "sort": "scission of its S–H bond", "lengths_at_its_top_Å": {"S–H, parting": 1.67}, "bader_charge_of_the_gas's_atoms_at_its_end_e": -0.68, "reaction_energy_eV": {"r²SCAN+rVV10": -1.89, "rev-vdW-DF2": -1.42, "optB88-vdW": -1.44, "spread": "0.47 eV (25%)"}, "vibrations": "calculated", "log10_prefactor_per_second_at_250_C": 13.1, "notes_on_the_results": {"doubts": ["Its reaction energy is that of a lower form of the product, to which no way was calculated."]}}, "other_reactions": [{"equation": "BuSH → SH* + C₄H₉*", "doubts": ["Some of these results are doubtful; see the notes after them."], "r²SCAN+rVV10": {"reaction_energy_eV": -1.34}, "notes_on_the_results": {"doubts": ["At 250 °C its product mostly falls back.", "Its reaction energy is that of a lower form of the product, to which no way was calculated."]}}]}, "SiOCH": {"cell": "1.45 nm², 109 atoms before the gas, 1×1 k-points and 540 eV", "whole_molecule": {"held_by": "1 hydrogen bond between its S and the face's H and 1 hydrogen bond between its H and the face's O", "shortest_distances_Å": {"its S to the face's H": 2.22, "its H to the face's O": 2.27}, "bader_charge_of_the_bound_molecule_e": 0.06, "binding_energy_eV": {"r²SCAN+rVV10": -0.76, "rev-vdW-DF2": -0.75, "optB88-vdW": -0.96, "HSE06-D3(BJ)": -0.87, "ωB97M-V": -0.77, "spread": "0.21 eV (28%)"}, "vibrations": "calculated", "desorption": {"log10_prefactor_per_second_at_250_C": 16.9, "log10_rate_constant_per_second": {"r²SCAN+rVV10": [9.3, 10.8, 11.7], "rev-vdW-DF2": [9.4, 10.8, 11.8], "optB88-vdW": [6.8, 8.8, 10.1], "HSE06-D3(BJ)": [7.9, 9.6, 10.8], "ωB97M-V": [9.1, 10.6, 11.6], "spread": [2.6, 2.0, 1.7]}}}, "fastest_reaction_by_r²SCAN+rVV10_at_250_C": {"equation": "OH* + BuSH → SBu* + H₂O", "sort": "condensation of its S–H with the face's O–H group", "lengths_at_its_top_Å": {"S–H, parting": 1.76, "Si–O, parting": 1.8, "H–O, forming": 1.11, "Si–S, forming": 2.4}, "reaction_energy_with_the_by_product_in_the_gas_eV": {"r²SCAN+rVV10": 0.29, "rev-vdW-DF2": 0.25, "optB88-vdW": 0.14, "HSE06-D3(BJ)": 0.13, "ωB97M-V": 0.24, "spread": "0.16 eV (55%)"}, "desorption_barrier_of_the_by_product_eV": {"r²SCAN+rVV10": 0.32, "rev-vdW-DF2": 0.26, "optB88-vdW": 0.31, "HSE06-D3(BJ)": 0.26, "ωB97M-V": 0.28, "spread": "0.06 eV (19%)"}, "vibrations": "calculated and estimated", "log10_prefactor_per_second_at_250_C": 11.5}, "other_reactions": [{"equation": "BuSH → SBu* + H*, by S–H scission, opening one of the face's Si–O bonds", "r²SCAN+rVV10": {"reaction_energy_eV": -0.4}, "notes_on_the_results": {"doubts": ["At 250 °C its product mostly falls back."]}}]}}, "inhibitor_layers": {"Cu(111)": {"form": "a layer of C₄H₉S from BuSH, held by S–Cu bonds (BuSH → C₄H₉S* + ½ H₂)", "molecules_in_the_cell": 9, "molecules_per_nm2": 6.1, "height_Å": 7.9, "bonds_to_the_face": {"S–Cu": {"for_each_molecule": 3.0, "mean_Å": 2.31}}, "share_of_the_face_hidden_from_above": 0.97, "widest_opening_from_above_Å": 0.4, "widest_opening_with_one_missing_Å": 2.2, "energy_of_adding_the_first_eV": {"r²SCAN+rVV10": -1.59, "rev-vdW-DF2": -1.2, "optB88-vdW": -1.23, "spread": "0.39 eV (25%)"}, "loss_by_heat": {"equation": "C₄H₉S* → C₄H₉* + S*", "doubts": ["Some of these results are doubtful; see the notes after them."], "reaction_energy_eV": {"r²SCAN+rVV10": 1.39, "rev-vdW-DF2": 1.29, "optB88-vdW": 1.25, "spread": "0.14 eV (10%)"}, "vibrations": "calculated and estimated", "log10_rate_of_crossing_its_top_per_molecule_per_second": {"r²SCAN+rVV10": [-5.1, -1.6, 0.7], "rev-vdW-DF2": [-3.7, -0.5, 1.7], "optB88-vdW": [-3.4, -0.3, 1.9], "spread": [1.7, 1.3, 1.2]}, "notes_on_the_results": {"doubts": ["By r²SCAN+rVV10 at 250 °C its product mostly falls back, so its rate of crossing is an upper limit on its decomposing by this path.", "In C₄H₉S* → C₄H₉* + S* nothing was followed to the gas. Its products lie where the path ended, which may be far above their lowest places. So the molecule may decompose nearly as fast as it crosses that top."]}}, "loss_by_H₂": {"equation": "C₄H₉S* + H₂ → BuSH + H*", "reaction_energy_with_the_by_product_in_the_gas_eV": {"r²SCAN+rVV10": 1.69, "rev-vdW-DF2": 1.47, "optB88-vdW": 1.7, "spread": "0.23 eV (14%)"}, "the_same_with_the_product_settled_to_a_lower_form_which_the_rates_do_not_use_eV": {"r²SCAN+rVV10": 1.4, "rev-vdW-DF2": 1.22, "optB88-vdW": 1.45, "spread": "0.23 eV (16%)"}, "vibrations": "calculated", "notes_on_the_results": {"doubts": ["This is of H₂'s binding. No bound state of the whole molecule was found."]}}}, "SiOCH": {"no_layer": "No layer was built, since by r²SCAN+rVV10 the whole molecule leaves within a second even at 100 °C, and no reaction that was found would leave a lasting product within an hour at 1 kPa and up to 400 °C."}}, "precursor_on_a_full_layer": {"Cu(111)": {"note": "These take the layer as given, though r²SCAN+rVV10 doesn't show it to stay at 350 °C.", "cell": "1.48 nm², with 234 atoms in the slab and its layer, 2×2 k-points and a cutoff of 540 eV", "not_searched": ["The clean face's reaction RuCpEt(CO)₂ → C₉H₉O₂Ru* + H*, by C–H scission wasn't searched here.", "The clean face's reaction RuCpEt(CO)₂ → Ru(C₅H₅)(CO)₂* + Et* wasn't searched here."], "whole_molecule": {"held_by": "no bond or hydrogen bond, going by distances", "shortest_distances_Å": {"its H to an inhibitor's H": 2.36}, "height_of_its_Ru_above_the_undisturbed_layer's_highest_heavy_atom_Å": 3.8, "bader_charge_of_the_bound_molecule_e": -0.01, "binding_energy_eV": {"r²SCAN+rVV10": -0.39, "rev-vdW-DF2": -0.36, "optB88-vdW": -0.54, "spread": "0.18 eV (46%)"}, "vibrations": "estimated", "desorption": {"log10_rate_constant_per_second": {"r²SCAN+rVV10": ["at once", "at once", "at once"], "rev-vdW-DF2": ["at once", "at once", "at once"], "optB88-vdW": [12.8, "at once", "at once"]}}}}}, "precursor_on_a_layer_with_one_molecule_missing": {"Cu(111)": {"note": "These take the layer as given, though r²SCAN+rVV10 doesn't show it to stay at 350 °C.", "cell": "1.48 nm², with 220 atoms in the slab and its layer, 2×2 k-points and a cutoff of 540 eV", "not_searched": ["The clean face's reaction RuCpEt(CO)₂ → C₉H₉O₂Ru* + H*, by C–H scission wasn't searched here.", "The clean face's reaction RuCpEt(CO)₂ → Ru(C₅H₅)(CO)₂* + Et* wasn't searched here."], "whole_molecule": {"held_by": "no bond or hydrogen bond, going by distances", "shortest_distances_Å": {"its Ru to an inhibitor's H": 3.27}, "height_of_its_Ru_above_the_undisturbed_layer's_highest_heavy_atom_Å": 2.4, "bader_charge_of_the_bound_molecule_e": -0.01, "binding_energy_eV": {"r²SCAN+rVV10": -0.53, "rev-vdW-DF2": -0.46, "optB88-vdW": -0.73, "spread": "0.27 eV (51%)"}, "vibrations": "estimated", "desorption": {"log10_rate_constant_per_second": {"r²SCAN+rVV10": ["at once", "at once", "at once"], "rev-vdW-DF2": ["at once", "at once", "at once"], "optB88-vdW": [10.6, 12.0, 12.9]}}}, "fastest_reaction_by_r²SCAN+rVV10_at_250_C": {"equation": "RuCpEt(CO)₂ → Ru(C₅H₅)Et(CO)* + CO*", "doubts": ["Some of these results are doubtful; see the notes after them."], "sort": "scission of its Ru–CO bond", "lengths_at_its_top_Å": {"Ru–C, parting": 2.81}, "reaction_energy_eV": {"r²SCAN+rVV10": 2.05, "rev-vdW-DF2": 2.52, "optB88-vdW": 2.2, "spread": "0.47 eV (23%)"}, "vibrations": "estimated", "log10_prefactor_per_second_at_250_C": 10.4, "notes_on_the_results": {"doubts": ["By r²SCAN+rVV10 at 250 °C its product mostly falls back, so its rate rests on the assumed further step, and would be higher if that is quicker, as when its parts move apart on the metal or one of them desorbs."]}}}}, "comparison": {"about": "These are calculated steps on ideal slabs, and no forecast of whether or where a film grows, even where the methods agree. A rule that we built on such steps called 22 of 50 published cases of selective deposition rightly (44%), where always saying “no selectivity” gets 25. What follows comes from the same states as the rates above. The precursor's uptake is how often an empty site gains it for at least a second. Where the bound molecule stays that long, every collision is assumed to count, less any that a calculated saddle before that state turns back. Otherwise it's the collisions times the chance of its likeliest reaction that leaves its central atom there. It has a range where a product can fall back or carry that atom off, or where the whole molecule, if it ignored its neighbours, would fill most sites but leaves within a second, as the further step that uses that state up takes a second or no time. Where r²SCAN+rVV10 has a by-product leave within that second, its calculated exit is the further step, and gives no range. By our own criterion the inhibitor stays where a lone molecule takes the layer's form within 100 s at 100 Pa, and then can't return to the gas within a second. A form that loses an H to a metal, or an acidic one to a bare metallic nitride's N or a metal's adsorbed O (whose hop to the metal is assumed), stays instead unless it's over 0.2 eV uphill in free energy, with that H adsorbed or gone as H₂ at 0.1 Pa, and always where we lack the H's energy. The layer is then taken to be complete, unless heat removes one of its molecules, or takes one over the top of a scission on a metal (other than a β hydrogen's), within a second, which may only thin it, and the precursor then has no rate. Nor has it where a form that wouldn't last crosses such a top, or loses one of two fragments other than H, sooner than it returns to the gas. Otherwise, where no form stays the surface is taken to be clean, though a few molecules may still break there, and where only another form does, whose layer wasn't calculated, the precursor has no rate. A layer is full by our own cut-off on what a further molecule gains, and a missing molecule's site is as it was before the inhibitor came. Further bonds, cross-links and reactions of a molecule's leftover ligands are left out, and only a few sorts of loss were searched. A form that has given off a by-product is assumed not to return, though on a hydroxylated oxide it might, by taking a neighbouring OH's proton.", "the_inhibitor's_fate": {"Cu(111)": {"r²SCAN+rVV10": ["stays", "stays", "may decompose"], "rev-vdW-DF2": ["stays", "stays", "may decompose"], "optB88-vdW": ["stays", "stays", "thins or decomposes"]}, "SiOCH": {"r²SCAN+rVV10": ["reacts too slowly to stay", "reacts too slowly to stay", "reacts too slowly to stay"], "rev-vdW-DF2": ["reacts too slowly to stay", "reacts too slowly to stay", "reacts too slowly to stay"], "optB88-vdW": ["reacts too slowly to stay", "reacts too slowly to stay", "reacts too slowly to stay"], "HSE06-D3(BJ)": ["reacts too slowly to stay", "reacts too slowly to stay", "reacts too slowly to stay"], "ωB97M-V": ["reacts too slowly to stay", "reacts too slowly to stay", "reacts too slowly to stay"]}}, "log10_of_the_precursor's_uptake_on_Cu(111)_over_that_on_SiOCH": {"without the inhibitor": {"r²SCAN+rVV10": ["12.3 to 15.0", "6.8 to 12.2", "5.2 to 10.0"], "rev-vdW-DF2": ["5.5 to 10.3", "3.8 to 7.4", "1.8 to 5.8"], "optB88-vdW": ["4.9 to 8.2", "2.9 to 5.6", "0.2 to 4.0"], "spread": [7.4, 6.6, 6.0]}}, "at_250_C": {"the inhibitor": "By r²SCAN+rVV10, on Cu(111) the inhibitor stays, and on SiOCH it reacts too slowly to stay. On Cu(111) heat breaks up a better-held molecule of the layer in very roughly 10^2 s (C₄H₉S* → C₄H₉* + S*, +1.4 eV), though its fragments lie so high, where its path ended, that they would nearly always rejoin. What that leaves can differ from the calculated gap.", "without the inhibitor": "By r²SCAN+rVV10, on Cu(111) the precursor is taken up by reacting (RuCpEt(CO)₂ → Ru(C₅H₅)(CO)₂* + Et*), at about 10^-1 s⁻¹, or at about 10^4 s⁻¹ if the product of another path (RuCpEt(CO)₂ → Ru(C₅H₅)Et(CO)* + CO*), which can fall back, is used up at once. On Cu(111) that reaction may have an easier way than the one that is given, so the rate may be too low. On SiOCH the precursor is taken up by reacting (O–H* + RuCpEt(CO)₂ → O–RuEt(CO)₂* + CpH), at about 10^-8 s⁻¹. Its calculated uptake is at least tenfold faster on Cu(111) by all 3 methods."}}, "run_times": {"about": "Measured hours of all the calculations that this pair draws on, most of which other records share. A card is a GPU.", "programs": ["dft", "dft", "PET-MAD-S 1.6.0", "dft-python", "simple-dftd3 1.7"], "r²SCAN+rVV10": {"core_hours": 2221.35, "card_hours": 0.31}, "rev-vdW-DF2": {"core_hours": 213.05}, "optB88-vdW": {"core_hours": 215.29}, "HSE06-D3(BJ)": {"core_hours": 0.29, "card_hours": 0.09}, "ωB97M-V": {"core_hours": 0.99, "card_hours": 0.21}, "searches, and other runs": {"core_hours": 1000.65, "card_hours": 0.29}}}